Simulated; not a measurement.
{"formula": "NaInAl2Br8", "space_group": "P-3m1", "property": "relaxed structure and formation energy", "method": {"name": "r²SCAN+rVV10", "program": "dft"}, "notes": ["A learned potential took the relaxation's first steps, and DFT finished it. No distortion of lower symmetry was looked for, except any that an order of spins or orbitals brings, so the crystal may be unstable against one.", "The hull is built from a list of measured and predicted phases of these elements, in the same method. Most of those were relaxed by a learned potential and then loosely by DFT, which in a few left the potential's cell as it was.", "A label such as Br1 counts that element's sites, in the structure's order.", "The formation energy is relative to bcc Na, fcc In, fcc Al and solid Br₂.", "Our list of phases has no other structure of this formula, so none was compared.", "The gap of a halide in r²SCAN+rVV10 is typically 25 to 35% too narrow, by our tests."], "values": {"formation_energy_eV_per_atom": -1.229, "energy_above_hull_meV_per_atom": 63, "cohesive_energy_eV_per_atom": 3.16, "band_gap_eV": 3.86, "gap_is_direct": false, "least_direct_gap_eV": 4.26, "density_g_per_cm3": 3.12, "volume_Å3_per_atom": 36.9, "magnetic_order": "none", "dimensions_of_bonding": 3, "is_polar": false, "nearest_neighbours_Å": {"Al–Br": 2.27, "Na–Br": 2.93, "In–Br": 3.36}, "neighbours": {"Na": "6 Br at 2.93 Å [NaBr₆ octahedron, angles 79 to 101°]", "In": "6 Br at 3.36 Å", "Al": "4 Br (1 at 2.27 and 3 at 2.32 Å) [AlBr₄ tetrahedron]", "Br1": "1 Al at 2.27 Å", "Br2": "1 Al at 2.32 Å, 1 Na at 2.93 Å and 1 In at 3.36 Å"}, "lowest_mixture_of_other_formulas": [{"formula": "InAlBr4", "space_group": "P2/c", "share_of_atoms": 0.5, "formation_energy_eV_per_atom": -1.118, "structure_is_from": "the Materials Project"}, {"formula": "NaAlBr4", "space_group": "Pnma", "share_of_atoms": 0.5, "formation_energy_eV_per_atom": -1.466, "structure_is_from": "the Materials Project"}], "energy_above_that_mixture_meV_per_atom": 63}, "structure": {"cell": {"a": 7.475, "c": 9.15}, "sites": [["Na", "1a", 0, 0, 0], ["In", "1b", 0, 0, 0.5], ["Al", "2d", "1/3", "2/3", 0.3079], ["Br", "2d", "1/3", "2/3", 0.5564], ["Br", "6i", 0.1663, 0.8337, 0.2176]], "relaxed_in": "r²SCAN+rVV10", "before_relaxation": {"source": "a calculated one from the Alexandria database", "space_group": "P-3m1", "cell": {"a": 7.659, "c": 9.534}, "sites": [["Na", "1a", 0, 0, 0], ["In", "1b", 0, 0, 0.5], ["Al", "2d", "1/3", "2/3", 0.3035], ["Br", "2d", "1/3", "2/3", 0.5434], ["Br", "6i", 0.1675, 0.8325, 0.2193]]}}, "notes_on_the_results": {"notes": ["Through its 6 Br, Na shares faces with 2 In, and corners with 6 Al. Through its 6 Br, In shares faces with 2 Na, and corners with 6 Al. Through its 4 Br, Al shares corners with 3 Na and 3 In.", "No moments survive from a start with parallel spins.", "The band gap is indirect, from H to A. The least direct gap lies at A."], "on_the_method": {"known_error": "On compounds with a large volume per atom in our tests, it missed measured formation enthalpies by 0.06 eV per atom and volumes by 1.7% on average. Its competing phases and elements may have used any of our builds. Put on one zero, their energies agreed within 0.13 meV per atom in nine of ten, but about one magnetic run in fifty ended in another state."}}, "run_times": {"relaxation_and_ground_state": ["The learned potential PET-MAD, first guess at the structure, which DFT may not use (12 atoms): 12 s on 4 vCPUs (AMD EPYC).", "r²SCAN+rVV10 single point (12 atoms, 18 k-points, spin-polarised): 17 s on 4 vCPUs (Intel Xeon).", "r²SCAN+rVV10 relaxation (12 atoms, 18 k-points, 8 steps): 37 s on 4 vCPUs (Intel Xeon).", "r²SCAN+rVV10 relaxation (12 atoms, 100 k-points, 2 steps): 9 s on 16 vCPUs (Intel Xeon).", "r²SCAN+rVV10 single point with band energies, 2 runs (12 atoms, 18 k-points): 16 s (bands at 12 k-points) and 17 s (bands at 25 k-points) on 4 vCPUs (Intel Xeon).", "Together these used 9.0 vCPU-minutes."]}}